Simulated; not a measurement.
{"formula": "HfGe2O6", "space_group": "C2/c", "property": "electronic permittivity and Born charges", "method": {"name": "HSE06 perturbation theory, with the ions held, on the structure from r²SCAN", "program": "dft", "known_error": "In our tests of HSE06 on 19 crystals without moments, the electronic permittivity was typically 2% from the measured one, and at worst 35% too low."}, "notes": ["The indices and the reflectance, at normal incidence, hold well below the gap and above the vibrations, and the polarisability is by Clausius and Mossotti's relation. A single permittivity is a mean over directions, and the single index and the reflectance follow from the mean electronic permittivity. The principal indices are listed lowest first, and the birefringence is their spread.", "Tensors have x along a and y in the plane of a and b, and a Born tensor is that of the atom at its site's listed position, with a row for each direction of the field. An element's sites are numbered in the structure's order.", "The structure's stability wasn't tested in HSE06.", "The values leave out spin–orbit coupling.", "The remaining notes are on the crystal's structure and ground state.", "The gap in r²SCAN is typically 20 to 30% too narrow, by our tests."], "structure": {"cell": {"a": 10.187, "b": 9.296, "c": 5.649, "beta": 109.46}, "sites": [["Hf", "4e", 0, 0.107, 0.25], ["Ge", "8f", 0.2012, 0.417, 0.2505], ["O", "8f", 0.1147, 0.0627, 0.6298], ["O", "8f", 0.134, 0.4913, 0.953], ["O", "8f", 0.1456, 0.2405, 0.2303]], "relaxed_in": "r²SCAN", "starting_structure": "a calculated one from the Alexandria database"}, "values": {"electronic_permittivity": 3.04, "refractive_index": 1.74, "principal_refractive_indices": [1.718, 1.745, 1.764], "birefringence": 0.046, "reflectance_below_the_gap": 0.073, "electronic_polarisability_Å3_per_formula_unit": 12.2, "electronic_permittivity_tensor": [[3.09, 0, 0.05], [0, 3.04, 0], [0.05, 0, 2.97]], "born_charges_e": [{"site": "Hf", "mean": 4.86, "tensor": [[5.32, 0, 0.24], [0, 4.91, 0], [0.05, 0, 4.35]]}, {"site": "Ge", "mean": 3.62, "tensor": [[3.49, 0.8, -0.03], [0.29, 3.62, -0.09], [0.03, 0.16, 3.76]]}, {"site": "O1", "mean": -2.19, "tensor": [[-2.47, -0.65, -0.46], [-0.56, -1.69, 0.57], [-0.32, 0.44, -2.4]]}, {"site": "O2", "mean": -1.78, "tensor": [[-1.43, -0.27, 0.4], [-0.25, -1.51, 0.75], [0.32, 0.76, -2.39]]}, {"site": "O3", "mean": -2.09, "tensor": [[-2.25, -1.28, -0.02], [-1.32, -2.87, 0.02], [-0.06, -0.13, -1.15]]}]}, "ground_state": {"method": "r²SCAN", "program": "dft", "energy_above_hull_meV_per_atom": 63, "magnetic_order": "none"}, "run_times": {"this_property": ["HSE06 single point (18 atoms, 12 k-points): 14 s on 16 vCPUs (AMD EPYC).", "HSE06 DFPT permittivity and Born charges with their ground state (18 atoms, 12 k-points): 3.8 min on 16 vCPUs (AMD EPYC).", "Together these used 65 vCPU-minutes."]}}